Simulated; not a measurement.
{"film": "amorphous In–Ga–Zn oxide (In:Ga:Zn = 2:1:3)", "defect": "one added H", "method": "Plane-wave PAW DFT in VASP 6.6.1, with the potentials In_d, Ga_d_GW, Zn, O and H, at 450 eV, in a periodic amorphous cell of about 72 metal atoms, made self-consistent at the one k-point (¼, ¼, ¼). Each run begins with a rough one in PBEsol, which in a charged cell gives a BRMIX warning, as it starts from neutral atoms. Every run is a single point at a structure that r²SCAN relaxed in our DFT code, in a cell that a learned potential had quenched. A defect's structure is a minimum from a search about one site. It needn't be the lowest there, nor its charge the stable one. The cell has one defect for about 100 O, and a uniform background cancels any charge. Its O are matched to the perfect film's by the least movement, which also names any vacant site, and a distance from the defect is from the nearest of that site and its H. r²SCAN and LAK are meta-GGAs, and HSE06 is a screened hybrid. A shift is a core electron's binding energy, as XPS sees it, less its element's mean in the perfect cell. An initial-state shift has no hole, and is that of the depth of r²SCAN's 1s level, for the metals too. A shift with the hole comes from the cost in total energy of taking an electron from one atom's O 1s, In 3d, Ga 2p or Zn 2p shell and out of the cell, while the valence electrons relax, without spin, and the atoms and the other core electrons are held. That cost less the 1s level's depth is set against its mean over eight O, or two atoms of that metal, drawn at random from the perfect cell, and the difference is added to the initial-state shift. A defect's cell is aligned with the perfect one on the levels of the half of the atoms that lie furthest from the defect. The atoms described are any hydroxyl's O, the nearest metal to any H on metal and, where electrons are trapped, the nearby metal or pair of metals whose spheres gain most s electrons in r²SCAN. Beside an H, those must also match the metals that hold the electrons in our DFT code. If that leaves no O or no metal, the most changed one is added, which is that within 4 Å whose 1s level the defect moves most, up or down. In, Ga and Zn count as bonded to O within 2.65, 2.35 and 2.5 Å, and to H within 2.45, 2.2 and 2.25, and H to O within 1.3.", "film's_making": "The film is modelled by 7 cubic, periodic and stoichiometric cells of 162 atoms, with no surface and no hydrogen of their own. A learned potential cooled each from a melt, at 10 K/ps from 1,900 to 700 K, at no pressure. 3 more of this film's cells were dropped for beginning to crystallise. r²SCAN relaxed the cells to zero pressure, though a cube keeps a shear stress of about 1 GPa, and aged them: it put a vacancy (neutral, and +2) or a proton at each O, or a hydride beside each metal atom, relaxed, undid that and relaxed again, and kept any form that was over 0.04 eV lower with no O–O or metal–metal bond. A wider search can still find lower ones. A sputtered or ALD film isn't made so, and its structure may differ.", "known_errors": "An initial-state shift can have the wrong sign beside a defect: in our first 450 or so defects, r²SCAN's hole added 0.4 to 1.0 eV at a hydroxyl, and took 0.3 to 1.0 eV from a metal with trapped electrons, 0.2 ± 0.1 from a hydride's metal and 0.1 ± 0.2 from an O beside a vacancy. Beside a charged defect that was alone, with no free carriers, the shifts would be roughly 0.2 eV higher for each positive charge and lower for each negative one, which can be 100% of them, and that isn't added. The few drawn atoms leave the zero of the shifts with a hole unsure by about 0.04 eV, or 8% of a shift of 0.5 eV. In five defects' cells, a cutoff of 600 eV or four k-points moved r²SCAN's shifts by at most 0.01 eV, or 2% of their mean size. Between gases, such shifts were within about 5% of those of PySCF with all electrons, though each metal had only two or three gases. No larger cell was tried, and no second code has repeated a film.", "lab_check": "Against hydroxyls' measured O 1s shifts in eight crystalline hydroxides and oxyhydroxides, r²SCAN's were 14% (0.16 eV) off on average, mostly too small, which passes our bar of 25%. LAK's and HSE06's were 12% off. In amorphous InGaZnO₄, ZnGa₂O₄ and ZnAl₂O₄, seven separations of O 1s from a metal's line, less the same in that metal's own oxide, were 92% (0.23 eV) off in r²SCAN, which misses that bar, though the sources themselves scatter by 0.1 to 0.3 eV. The shifts of metal–metal bonds in GaSe and InSe had the right sign and were 33% too small, but are too few for a test. No shift at a vacancy or a hydride was checked.", "series": "XPS shifts: added H atoms in amorphous In–Ga–Zn oxide (In:Ga:Zn = 2:1:3)", "cell": {"name": "cell 2, site 161", "atoms_with_no_defect": "In24 Ga12 Zn36 O90", "side_Å": 12.63, "film's_density_g/cm³": 6.06}, "charge": "+1", "hydrogen_is": "a hydroxyl", "atoms_within_4_Å_of_the_defect_or_described_below,_by_their_numbers_in_this_cell,_xyz_in_Å": "H 162: 0.00 0.00 0.00; O 131: -0.47 0.66 -0.60; O 148: 0.84 -1.07 0.94; O 72: -0.81 0.90 2.10; Zn 39: -2.31 0.60 0.69; In 16: 0.15 0.46 -2.61; In 12: 2.52 -0.85 -0.26; In 0: -0.21 2.60 0.58; Zn 46: 0.27 -0.76 2.83; O 86: 1.65 -0.93 -2.29; In 18: 0.11 -2.98 0.54; Zn 53: -2.16 -1.61 -1.40; O 107: -1.91 -2.30 0.60; O 101: 1.75 2.77 0.36; O 161: -0.44 -2.94 -1.55; O 150: -3.35 -0.12 -0.86; O 127: -2.32 2.68 0.36; O 160: -1.56 -0.72 -3.18; O 117: 2.07 -3.01 -0.59; O 106: 1.42 2.17 -2.75; O 77: 3.69 0.77 -0.61; Ga 25: 1.42 -2.83 -2.36", "about_this_form": ["The film doesn't go back once this defect is undone, so its changes include a lasting rearrangement."], "atoms": [{"line": "O 1s of atom 131", "is": "a hydroxyl's O", "neighbours_(and_how_many_O_each_metal_has)": "In at 2.12 Å (5 O), Zn at 2.24 Å (5 O), In at 2.28 Å (6 O); H at 1.009 Å", "from_the_defect_Å": 1.01, "in_the_perfect_film": "In at 2.07 Å (5 O), In at 2.16 Å (5 O), In at 2.21 Å (6 O), Zn at 2.37 Å (6 O)", "moved_from_there_Å": 0.21, "initial-state_shift_in_r²SCAN_eV": 0.66, "of_which_the_change_from_the_perfect_film_eV": 0.79, "shift_with_the_hole_eV": {"r²SCAN": 1.15, "LAK": 1.29, "HSE06": 1.19}}, {"line": "Ga 2p of atom 25", "is": "the most changed metal within 4 Å", "neighbours": "O at 1.86, 1.90, 1.92, 2.03 and 2.05 Å; nearest metal Zn at 2.70 Å", "from_the_defect_Å": 3.94, "in_the_perfect_film": "O at 1.82, 1.86, 1.91, 2.06 and 2.15 Å; nearest metal Zn at 2.66 Å", "moved_from_there_Å": 0.13, "initial-state_shift_in_r²SCAN_eV": 0.14, "of_which_the_change_from_the_perfect_film_eV": 0.23, "shift_with_the_hole_eV": {"r²SCAN": 0.11, "LAK": 0.12, "HSE06": 0.12}}], "other_atoms_within_4_Å": {"columns": "the atom (and its neighbours), its distance from the defect in Å, its initial-state shift in r²SCAN, and the change in that from the perfect film, in eV", "rows": ["O 148 (In2Zn) 1.65 -0.11 0.05", "O 72 (In2Zn2) 2.43 -0.41 0.04", "Zn 39 (5 O, was 6 O) 2.48 -0.34 0.13", "In 16 (5 O) 2.65 0.36 0.20", "In 12 (5 O) 2.67 0.19 -0.12", "In 0 (6 O) 2.67 -0.20 0.04", "Zn 46 (5 O) 2.94 -0.21 0.11", "O 86 (In2GaZn) 2.97 0.38 0.13", "In 18 (5 O) 3.03 0.03 0.10", "Zn 53 (5 O) 3.04 -0.01 0.05", "O 107 (In3Zn, was In2Zn2) 3.05 -0.36 0.00", "O 101 (In3, was In4) 3.30 -0.57 -0.64", "O 161 (InGa2Zn) 3.35 0.26 -0.02", "O 150 (InZn3) 3.46 -0.31 0.15", "O 127 (InGaZn2) 3.56 0.04 0.13", "O 160 (In3Zn) 3.61 0.30 0.11", "O 117 (In3Ga, was In2Ga) 3.70 0.04 0.65", "O 106 (In2Ga) 3.78 0.05 0.00", "O 77 (In2Zn, was In3Zn) 3.82 -0.42 -0.25"]}, "initial-state_shifts_in_r²SCAN_of_the_cell's_89_O_other_than_a_hydroxyl's": {"mean_change_from_the_perfect_film_of_the_12_within_4_Å_eV": 0.03, "greatest_eV": {"here": 0.77, "at_the_same_sites_in_the_perfect_film": 0.79}, "number_over_+0.8_eV": {"here": 0, "at_the_same_sites_in_the_perfect_film": 0}}, "rough_addition_to_the_shifts_beside_the_defect_if_it_were_alone,_with_no_background_or_free_carriers,_as_a_point_charge_in_the_film's_calculated_static_permittivity_eV": 0.18, "mean_seconds_for_one_hole_on_16_vCPUs,_with_the_last_two_starting_from_r²SCAN's_orbitals": {"the start in PBEsol": 280, "r²SCAN": 402, "LAK": 486, "HSE06": 2714}, "run_times": ["r²SCAN ground state, with core levels and field gradients, in VASP, 2 runs (162 to 163 atoms): 813 to 1,687 s each on 16 vCPUs (AMD EPYC, Intel Xeon).", "single points with a core hole in r²SCAN, then LAK, then HSE06, in VASP, 2 runs (163 atoms): 3,308 to 4,458 s each on 16 vCPUs (AMD EPYC, Intel Xeon).", "LAK ground state, with core levels and field gradients, in VASP (163 atoms): 643 s on 16 vCPUs (Intel Xeon).", "HSE06 ground state, with core levels and field gradients, in VASP (163 atoms): 2,864 s on 16 vCPUs (Intel Xeon)."]}